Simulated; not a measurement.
{"step": "BHOC(CH3)(CHC(CH3)(O))* → acac* + BH*", "abbreviations": {"acac": "acetylacetonate, C5H7O2"}, "face": "Ni(111)", "about": "Part of a network of reactions for the thermal atomic layer deposition of Ni on itself. The slab was cut from the crystal at rev-vdW-DF2's lattice (a = 3.497 Å), and is 6.1 Å thick, with its lowest 50% of atoms held. It's a magnet in rev-vdW-DF2, with up to 0.7 μB on an atom, and the learned potentials that proposed its structures take no spin. In rev-vdW-DF2's tests of this slab with Cl, CO and an adatom, a finer k-mesh than the energies' moved an energy of adsorption by up to 0.01 eV (0.8%), a wider cell (where the site was the same) by 0.007 eV (0.4%), and more held layers by 0.01 eV (0.6%), where the percentages are of those energies' mean size. r²SCAN+rVV10 makes the clean slab a stronger magnet than rev-vdW-DF2 does (0.81 μB an atom against 0.65), and can stand apart on it: counted from CH₄ and H₂, it puts a C atom 0.48 eV higher, against at most 0.13 on the pure metals without spin.", "method": "Plane-wave PAW DFT in our DFT code. rev-vdW-DF2 made the structures and vibrations, from starts that learned potentials proposed, and r²SCAN+rVV10, optB88-vdW and RPBE are single points on those structures. optB88-vdW is close kin to rev-vdW-DF2, so their agreement shows little, and RPBE has no dispersion, so it binds large fragments too weakly. A star marks what is adsorbed. Each fragment is alone in its cell on a clean face, where a film that grows is crowded and rough. Energies are electronic, with no zero-point energy unless they say so. The slab is Ni64, with its lowest 32 atoms held, in a cell of 0.85 nm² by 22.5 Å, with a dipole correction. Its k-mesh is 2×2 shifted for structures and 3×3 shifted for energies, which are extrapolated from a Gaussian smearing of 0.2 eV. Each energy had a search for lower electronic states. rev-vdW-DF2's also tested for a magnet, and the other methods have spin only where it found one. Wavenumbers are with the slab held still, so by the reduced mass the stretch of a bond to one of its atoms is too low, by up to about half where that atom is much the lighter. Reactants and products are each at their lowest found, and apart, from runs that aren't among those timed here. Atoms count as bonded within 1.22 times the sum of their covalent radii plus 0.1 Å, and hollows of different stacking aren't told apart.", "search": "The learned potential PET-MAD began 18 scans and 40 guesses with the bonds half made, and refined the lowest, which it also tried at 24 other places. Another learned potential climbed from 32 copies of the lowest tops. DFT tried 4 of the lowest paths, and a lower one may exist. Moves between sites and conformers are taken to be faster than the step. One calculator jumped between all these structures, which is the likely cause of any warning on its trajectory's energy.", "known_errors": ["Against 15 barriers of small molecules on Ru, Rh, Ir and NiAl, derived from measurements (three are those of functionals that match molecular beams, one of them RPBE), the mean absolute error was 0.41 eV (46% of the mean size) in rev-vdW-DF2, 0.50 (55%) in r²SCAN+rVV10, 0.35 (39%) in optB88-vdW and 0.16 (18%) in RPBE. On average rev-vdW-DF2 put the 7 from the gas 0.56 eV (77%) too low, the 5 splittings on the surface 0.29 eV (31%) too low and the 3 recombinations 0.28 eV (22%) too high. In rev-vdW-DF2, 29 differences between them of over 0.2 eV (0.87 on average) were 58% off, and 86% had the right sign. So rev-vdW-DF2 missed our pass mark (0.2 eV and 25%, with differences under 50% off and 85% right in sign). RPBE met it. Trends between faces are barely tested. No measured case had a halogen, a precursor or a large ligand, or was on Mo or a silicide.", "A random 162 steps were searched again on PET-MAD alone, about three times as hard and from another seed. In rev-vdW-DF2 its top was over 0.1 eV lower (about 14% of a typical barrier) in 24, and that much higher in 11. Only 10 of the lower ones were converged saddles that lead to the products, and those were at most 0.5 eV lower.", "As a test of the program alone, VASP made r²SCAN+rVV10 single points on the same structures for 1099 steps of smaller fragments without spin. Its barriers differed from our DFT code's by a mean 0.004 eV (0.6% of their mean size), and by at most 0.03."], "outcome": "The top is a saddle that was converged on DFT's forces, with a negative curvature along its mode. DFT relaxations from its two sides gave the structures before and after it. Those could stop at 0.05 eV/Å, so either may be a shelf and no true minimum.", "top_above_the_reactants_eV": {"rev-vdW-DF2": 1.23, "r²SCAN+rVV10": 1.17, "optB88-vdW": 1.19, "RPBE": 1.24, "range": "0.07 eV, 6% of their mean size (0.06 eV without RPBE)"}, "reaction_energy_eV": {"rev-vdW-DF2": 0.61, "r²SCAN+rVV10": 0.46, "optB88-vdW": 0.57, "RPBE": 0.58, "range": "0.15 eV, 27% of their mean size (0.15 eV without RPBE)", "signs": "agree"}, "rates": {"about": "By transition-state theory, at kT/h over the highest in free energy of the top and the two sides, with no tunnelling, diffusion or count of equivalent paths. Where two fragments meet, a constant is per site, and is to be multiplied by both coverages. The adsorbate's atoms vibrate harmonically on a rigid slab, with imaginary modes and those under 50 cm⁻¹ raised to that, which understates the entropy of what is loosely bound.", "°C": [200, 300, 400], "forward": {"rev-vdW-DF2_zero_point_change_to_the_top_eV": -0.06, "rev-vdW-DF2_prefactor_over_the_top_at_300_°C_per_s": "2.1e+13", "log10_rate_constant_per_s": {"rev-vdW-DF2": [0.8, 3.0, 4.6], "r²SCAN+rVV10": [1.4, 3.5, 5.0], "optB88-vdW": [1.1, 3.3, 4.9], "RPBE": [0.6, 2.9, 4.5], "range": [0.8, 0.6, 0.5], "range_without_RPBE": [0.6, 0.5, 0.4]}}, "backward": {"rev-vdW-DF2_zero_point_change_to_the_top_eV": -0.03, "rev-vdW-DF2_prefactor_over_the_top_at_300_°C_per_s": "1.1e+13", "log10_rate_constant_per_s": {"rev-vdW-DF2": [6.8, 7.9, 8.7], "r²SCAN+rVV10": [5.8, 7.1, 8.0], "optB88-vdW": [6.7, 7.8, 8.6], "RPBE": [6.2, 7.5, 8.3], "range": [1.0, 0.8, 0.7], "range_without_RPBE": [1.0, 0.8, 0.7]}}}, "in_rev-vdW-DF2": {"apart": {"BHOC(CH3)(CHC(CH3)(O))*": "B to 3 Ni; H to 1 Ni; C to 1 Ni (×2); C to 2 Ni; O to 2 Ni", "BH*": "B to 3 Ni", "acac*": "C to 1 Ni (×2); O to 2 Ni (×2); C to 2 Ni"}, "along_the_path": {"before": {"eV_against_the_top_on_the_structures_mesh": -1.1, "parting_B1–O3_Å": 1.39, "bonded": "B to 3 Ni; H to 1 Ni; C to 1 Ni (×3); O to 2 Ni"}, "top": {"eV_against_the_top_on_the_structures_mesh": 0.0, "parting_B1–O3_Å": 2.16, "bonded": "B to 3 Ni; O to 1 Ni; C to 1 Ni (×2); C to 2 Ni; O to 2 Ni"}, "after": {"eV_against_the_top_on_the_structures_mesh": -0.31, "parting_B1–O3_Å": 3.02, "bonded": "B to 3 Ni; O to 1 Ni (×2); C to 1 Ni (×2); C to 3 Ni"}}, "at_the_top": {"bonds_to_the_slab_Å": {"B1–Ni(s)": [1.93, 1.93, 2.2], "O3–Ni(s)": [1.97], "C4–Ni(s)": [2.0], "C9–Ni(s)": [2.13, 2.3], "C11–Ni(s)": [2.01], "O16–Ni(s)": [1.99, 2.15]}, "own_bonds_Å": {"B1–H2": 1.2, "O3–C4": 1.34, "C4–C5": 1.51, "C4–C9": 1.48, "C9–C11": 1.46, "C11–C12": 1.5, "C11–O16": 1.35}, "bader_charge_e": -0.75, "bader_charges_e": {"B1": 0.73, "O3": -1.02, "C4": 0.55, "C5": 0.02, "C9": -0.19, "C11": 0.53, "C12": 0.02, "O16": -1.04}, "work_function_eV": {"clean": 5.33, "with_it": 4.51}, "d_band_centre_of_the_bonded_atoms_when_clean_eV": -1.46, "moment_of_the_cell_μB": {"clean": 41.45, "with_it": 39.43}, "largest_move_of_a_slab_atom_Å": 0.24, "wavenumbers_cm-1": "189i 66 112 120 163 183 201 202 210 256 261 287 347 377 393 445 495 516 533 544 585 732 760 852 860 947 977 981 990 1118 1162 1208 1227 1317 1338 1346 1406 1410 1418 1420 2547 2891 2911 2914 2979 2989 3024 3040", "structure_Å": "B1 0.00 0.00 1.43; H2 -0.19 0.28 2.58; O3 1.25 -1.66 2.05; C4 0.63 -2.85 2.01; C5 -0.58 -2.99 2.90; H6 -1.31 -2.19 2.69; H7 -1.06 -3.97 2.79; H8 -0.24 -2.87 3.95; C9 1.54 -4.00 1.80; H10 2.57 -3.74 2.11; C11 1.23 -5.42 1.97; C12 2.08 -6.24 2.90; H13 1.67 -6.14 3.93; H14 3.12 -5.91 2.90; H15 2.03 -7.31 2.63; O16 0.02 -5.93 1.68; Ni(s) 1.58 -0.95 0.23; Ni(s) 0.41 1.24 0.01; Ni(s) -0.90 -0.93 0.00; Ni(s) 0.37 -3.08 0.04; Ni(s) 1.73 -5.19 0.04; Ni(s) 0.38 -7.34 0.10; Ni(s) -0.89 -5.21 0.07"}}, "run_times": ["a search for a fragment's poses with the learned potential PET-MAD (80 atoms): 690 s on 16 vCPUs (Intel Xeon).", "a search for a step's saddles with the learned potential PET-MAD (80 atoms): 1,725 s on 16 vCPUs (AMD EPYC).", "rev-vdW-DF2 search for a saddle and its ends in our DFT code, with the learned potential PET-MAD choosing the steps (80 atoms): 3,832 s on 16 vCPUs (Intel Xeon).", "rev-vdW-DF2 relaxation of a slab in our DFT code (64 atoms): 78 s on 16 vCPUs (AMD EPYC).", "rev-vdW-DF2 single point on a slab in our DFT code, with a search for lower electronic states, 3 runs (64 to 80 atoms): 145 to 301 s each on 16 vCPUs (AMD EPYC, Intel Xeon).", "r²SCAN+rVV10 single point on a slab in our DFT code, with a search for lower electronic states, 2 runs (64 to 80 atoms): 550 to 1,034 s each on 16 vCPUs (Intel Xeon).", "optB88-vdW single point on a slab in our DFT code, with a search for lower electronic states, 2 runs (64 to 80 atoms): 158 to 353 s each on 16 vCPUs (AMD EPYC, Intel Xeon).", "RPBE single point on a slab in our DFT code, with a search for lower electronic states, 2 runs (64 to 80 atoms): 151 to 316 s each on 16 vCPUs (AMD EPYC, Intel Xeon).", "searches for saddles and their ends with a learned potential, and not DFT (80 atoms): 19 s on one shared H100.", "rev-vdW-DF2 force constants of an adsorbate by finite differences in our DFT code, 3 runs (80 atoms): 810 to 1,182 s each on 16 vCPUs (AMD EPYC)."]}